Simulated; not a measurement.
{"formula": "Ba3GeO", "space_group": "Pnma", "property": "core-level shift in X-ray photoemission", "of": {"line": "Ba 3d", "reference": "barium, in space group 229"}, "method": {"name": "r²SCAN without spin–orbit coupling, with a core electron taken out of one atom in a supercell of 40 atoms, and the valence electrons relaxed (ΔSCF). Our own script subtracts the reference crystal's result", "program": "VASP 6.6.1, with our DFT code and pydefect 0.10.1 for a charged supercell's images", "known_error": "In our tests on 16 lines of oxides with a gap, 11 shifts were 0.4 to 1.5 eV above the measured ones, by 1.1 on average, and the others, which were Ti's and those of the narrow-gap Bi₂O₂Se, were up to 0.8 below them."}, "notes": ["The hole leaves the supercell charged. The screening part includes a correction of +0.14 eV for its periodic images, with the electrons' permittivity of 14.0 to 14.2 that our DFT code gives in r²SCAN.", "Counted from the valence band's top, as the known error's measurements of such crystals are too, a shift tells as much of that top as of the atom's charge. Counted from the Fermi level, as most spectra are, the line would lie higher by up to that top's real distance from the conduction band. The top is r²SCAN's, whose error differs between kinds of state, so a small shift between two crystals with unlike tops may be the functional's.", "The sites of Ba are numbered as the structure lists them, and a value without a site is the mean over its atoms.", "A positive shift is a higher binding energy than the reference's. The initial-state part is from the level's depth in the ground state, and the screening part is positive where the hole is screened less well than in the reference. Satellites, vibrations and surfaces are left out.", "The level's depth is from the crystal's own cell, and the screening part from two runs of the supercell with the same settings, with the hole and without. There the hole's atom is a species of its own, and the others may have softer PAW files.", "The reference was calculated at its measured structure."], "caution": "The crystal's structure or ground state is in some doubt; see the notes after the results.", "structure": {"cell": {"a": 7.58, "b": 10.705, "c": 7.511}, "sites": [["Ba", "4c", 0.0148, 0.25, 0.073], ["Ba", "8d", 0.217, 0.0379, 0.7162], ["Ge", "4c", 0.4706, 0.25, 0.9902], ["O", "4a", 0, 0, 0]], "relaxed_in": "r²SCAN+rVV10", "starting_structure": "a calculated one from the Materials Project"}, "values": {"binding_energy_from_the_valence_band_top_eV": 780.01, "binding_energy_shift_eV": -0.49, "initial_state_part_eV": -1.07, "screening_part_eV": 0.58, "binding_energy_from_the_valence_band_top_by_site_eV": {"Ba1": 780.02, "Ba2": 780.01}, "binding_energy_shift_by_site_eV": {"Ba1": -0.48, "Ba2": -0.49}, "initial_state_part_by_site_eV": {"Ba1": -1.06, "Ba2": -1.08}, "screening_part_by_site_eV": {"Ba1": 0.57, "Ba2": 0.59}, "counted_from": "the valence band's top", "reference_counted_from": "the Fermi level"}, "ground_state": {"method": "r²SCAN+rVV10", "program": "our DFT code", "energy_above_hull_meV_per_atom": 0, "magnetic_order": "none"}, "notes_on_the_results": {"notes": ["The remaining notes are on the crystal's structure and ground state.", "In r²SCAN+rVV10, a gap as narrow as this crystal's is often half the real one, or less."]}, "run_times": {"this_property": ["Our DFT code, r²SCAN DFPT permittivity and Born charges with their ground state (20 atoms, 72 k-points, 486-point k-mesh for the density and further k-points of its own for the field's response): 10 s on one H100 GPU.", "pydefect, image-charge correction: 2 s on 4 vCPUs (AMD EPYC).", "Its runs, timed or not, include those on its reference."]}}